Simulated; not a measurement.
{"material": "amorphous Si₉₅Ba₅ oxide", "nominal_atomic_percent": {"Ba": 1.69, "O": 66.1, "Si": 32.2}, "how_its_cells_were_made": "The learned potential PET-MAD-S 1.6 cooled 6 melts of about 100 atoms (starting temperature 4300 to 4500 K) at 96 to 99 K/ps, with its pressure corrected to DFT's, to 45% of their starting temperature, and then to 300 K in a few ps. VASP, in r²SCAN+rVV10 without spin, then relaxed each glass's atoms and volume at 0 K. Springs kept the hot anions from pairing. So fast a quench leaves more disorder than a real glass has, and the composition may really crystallise or unmix.", "cell": "Number 1 of 6. One cell's values scatter about the glass's.", "atoms_in_the_cell": {"Ba": 2, "O": 66, "Si": 32}, "structure": {"method": "A learned potential's quench, last relaxed in r²SCAN+rVV10 by our DFT code.", "cubic_cell_side_angstrom": 11.285, "positions_angstrom": {"Ba": [[2.39, 3.37, 8.01], [7.43, 10.53, 5.49]], "O": [[5.79, 7.34, 11.03], [1.93, 10.21, 0.21], [7.52, 8.03, 6.7], [3.06, 6.34, 6.34], [5.56, 10.39, 8.53], [1.45, 2.24, 5.37], [11.18, 8.34, 0.79], [0.16, 8.81, 3.26], [5.92, 3.05, 8.24], [10.19, 1.42, 1.78], [5.61, 1.48, 4.04], [9.08, 1.98, 10.77], [3.72, 9.14, 9.97], [9.78, 8.06, 7.86], [2.58, 5.27, 2.12], [7.73, 5.82, 2.02], [8.08, 10.4, 9.36], [10.21, 3.76, 5.88], [9.85, 4.47, 10.96], [4.21, 3.97, 6.36], [4.88, 2.92, 10.64], [0.91, 10.93, 4.57], [1.81, 11.1, 8.95], [5.31, 5.31, 9.48], [3.93, 0.33, 10.82], [6.86, 9.64, 0.18], [4.45, 9.38, 1.08], [1.24, 4.34, 10.15], [0.48, 7.1, 6.48], [11.02, 6.61, 10.02], [2.51, 0.27, 6.46], [7.24, 0.91, 7.83], [1.56, 6.49, 4.19], [5.68, 6.25, 6.11], [1.18, 4.57, 5.94], [0.74, 9.59, 7.19], [6.47, 8.1, 2.21], [3.71, 3.14, 3.05], [9.18, 10.76, 0.45], [9.07, 8.33, 10.64], [3.35, 9.38, 7.47], [7.77, 3.42, 1.26], [10.24, 9.2, 5.52], [7.48, 7.04, 4.35], [0.09, 9.32, 9.79], [7.39, 3.96, 10.16], [7.12, 2.43, 5.83], [5.31, 4.75, 1.76], [9.75, 10.92, 3.7], [7.56, 6.8, 9.03], [4.94, 1.37, 1.59], [8.12, 1.51, 3.58], [4.3, 5.48, 4.1], [11.28, 6.27, 2.22], [9.14, 7.92, 2.47], [5.73, 8.89, 5.14], [10.62, 2.1, 4.25], [3.13, 0.76, 3.79], [10.68, 4.56, 8.41], [5.22, 7.74, 8.45], [8.55, 3.24, 7.81], [6.39, 0.89, 10.43], [8.82, 5.74, 6.98], [6.85, 3.86, 3.63], [0.03, 0.57, 10.74], [0.59, 4.11, 3.52]], "Si": [[7.2, 2.49, 7.42], [2.0, 0.77, 4.98], [11.11, 4.96, 9.96], [3.98, 4.7, 2.74], [6.44, 7.54, 5.52], [9.61, 4.34, 7.24], [4.3, 1.66, 3.09], [5.87, 3.81, 9.67], [5.84, 8.56, 0.81], [5.05, 1.4, 11.25], [6.0, 6.79, 9.51], [10.97, 8.44, 6.8], [1.57, 6.13, 5.76], [6.94, 2.39, 4.24], [8.33, 9.74, 10.83], [7.71, 7.23, 2.78], [0.27, 3.37, 4.96], [6.88, 4.47, 2.13], [4.32, 5.41, 5.76], [4.49, 9.16, 8.57], [2.09, 10.39, 7.5], [10.95, 9.97, 4.25], [8.6, 3.49, 11.12], [9.96, 0.88, 0.29], [6.77, 0.02, 9.11], [10.75, 7.79, 2.22], [1.2, 5.49, 2.97], [8.43, 7.13, 7.69], [10.68, 8.07, 10.57], [3.52, 10.1, 11.24], [0.94, 10.61, 10.26], [9.72, 1.24, 3.32]]}}, "density": {"method": "The volume that VASP's r²SCAN+rVV10 gave after the learned potential's quench.", "known_error": "It was 4% from the measured density (root mean square) in 45 oxide glasses and dense films.", "g_per_cm3": 2.58}, "thermal_conductivity": {"method": "Calculated by the harmonic theory of Allen and Feldman, in r²SCAN+rVV10 without spin, by our plane-wave PAW DFT code. That relaxed the cell's atoms again at its volume, to 0.003 eV/Å, and found its force constants by perturbation theory, at 500 eV and Γ. They were interpolated to 4×4×4 wavevectors, with the long-ranged forces of the Born charges. A mode's diffusivity sums its couplings to the others by the heat flux, and we gave that sum's delta function a Gaussian's standard deviation of 1.5 meV, which is four spacings of the lower half of the modes. The modes have Bose–Einstein statistics, and the structure is frozen at every temperature. Anharmonicity, the long free paths of sound waves, any electrons' heat and a film's interfaces are left out.", "known_error": "It usually reads low, and it failed its check on films. For about 55 bulk oxide glasses at room temperature, it gave a median 0.8 of the measured value, and 0.65 to 1.1 for eight in ten. About a quarter of those were measured as diffusivities, which we multiplied by our own heat capacities. For 19 oxide and nitride films the median was 0.8 too, but that range was 0.5 to 1.6, and it predicted the changes between one laboratory's films no better than assuming none. In–Zn and In–Ga–Zn oxides read 0.45 to 0.75, and no oxide of Hf or Zr could be checked. Other temperatures are nearly unchecked, and the cold values can be much lower still, as Si₃N₄'s was at 100 K.", "at_300_k_w_per_m_k": 0.947, "along_x_y_and_z_at_300_k_w_per_m_k": [0.902, 1.02, 0.92], "by_temperature_w_per_m_k": {"100 K": 0.45, "150 K": 0.641, "200 K": 0.775, "250 K": 0.873, "300 K": 0.947, "400 K": 1.05, "500 K": 1.11, "600 K": 1.15}}, "dielectric_response": {"method": "Perturbation theory in r²SCAN+rVV10 by our DFT code, on a shifted 2×2×2 mesh, with the ions' part from the harmonic modes at Γ. One soft mode can dominate that part in a cell.", "known_error": "These weren't themselves checked against measurements. In 356 oxide cells both constants were a median 2% above those of a method in VASP, whose static constant erred by about 25% against measured oxides. That one was 1.6 to 1.8 times too high for five of nine films with much La or Zr, and only 0.4 to 0.6 of the four highest measured constants, those of Nb₂O₅, SrTa₂O₆, LaLuO₃ and a bismuth borate.", "electronic_dielectric_constant": 2.29, "static_dielectric_constant": 4.82, "mean_born_charges_e": {"Ba": 2.51, "O": -1.65, "Si": 3.25}}, "run_times": ["r²SCAN+rVV10 relaxation, perturbation theory with a field and Allen–Feldman sums in our DFT code (100 atoms): 430 s on 16 vCPUs (AMD EPYC)."]}